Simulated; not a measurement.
{"formula": "HgZn3S4", "space_group": "Pmn2_1", "property": "Raman spectrum", "method": {"name": "harmonic modes at Γ, from force constants, Born charges and Raman tensors by perturbation theory in r²SCAN, with Placzek's formula for a powder's areas at 532 nm and 300 K, off resonance", "program": "The DFT code, with our own scripts for the modes, their symmetries and their areas", "known_error": "In our tests on 40 insulators, half of 110 measured Raman lines were met within 1.4%, and nine in ten within 7%; the line of largest area was the one that is measured strongest in 8 of 10 crystals (whose spectra we took from memory), and no efficiency was set against a measured one."}, "notes": ["Strongest means of largest area. Widths aren't calculated, and a narrow line may stand taller.", "Only a few kinds of bond are examined in naming a mode's motion, so it may also stretch others.", "Stability away from Γ wasn't calculated.", "The values leave out spin–orbit coupling.", "The remaining notes are on the crystal's structure and ground state.", "The gap in r²SCAN is typically 20 to 30% too narrow, by our tests."], "caution": "Some of these results are doubtful; see the notes after them.", "values": {"lines_allowed_by_symmetry": 45, "strongest_line_cm-1": 275, "strongest_line_percent_of_area": 37, "strongest_line_efficiency_1e-9_per_cm_per_sr": 340, "total_efficiency_1e-9_per_cm_per_sr": 920, "lines": [{"frequency_cm-1": 38, "symmetry": "A2", "area_percent_of_strongest": null, "kinetic_energy_and_motion": "Hg 83%"}, {"frequency_cm-1": 40, "symmetry": "A1", "area_percent_of_strongest": null, "kinetic_energy_and_motion": "Hg 84%"}, {"frequency_cm-1": 48, "symmetry": "B2", "area_percent_of_strongest": null, "kinetic_energy_and_motion": "Hg 89%"}, {"frequency_cm-1": 55, "symmetry": "B1", "area_percent_of_strongest": 16, "kinetic_energy_and_motion": "Hg 49%, Zn 37%"}, {"frequency_cm-1": 64, "symmetry": "B2", "area_percent_of_strongest": 19, "kinetic_energy_and_motion": "Hg 52%, Zn 36%"}, {"frequency_cm-1": 64, "symmetry": "A1", "area_percent_of_strongest": 36, "kinetic_energy_and_motion": "Hg 53%, Zn 34%"}, {"frequency_cm-1": 67, "symmetry": "A2", "area_percent_of_strongest": 2, "kinetic_energy_and_motion": "Zn 75%, S 25%"}, {"frequency_cm-1": 81, "symmetry": "A1", "area_percent_of_strongest": 7, "kinetic_energy_and_motion": "Zn 72%, S 21%"}, {"frequency_cm-1": 90, "symmetry": "A2", "area_percent_of_strongest": "<1", "kinetic_energy_and_motion": "Zn 81%, S 19%"}, {"frequency_cm-1": 93, "symmetry": "B1", "area_percent_of_strongest": "<1", "kinetic_energy_and_motion": "Zn 82%, S 18%"}, {"frequency_cm-1": 94, "symmetry": "B2", "area_percent_of_strongest": "<1", "kinetic_energy_and_motion": "Zn 81%, S 19%"}, {"frequency_cm-1": 102, "symmetry": "A2", "area_percent_of_strongest": "<1", "kinetic_energy_and_motion": "Zn 83%"}, {"frequency_cm-1": 107, "symmetry": "B1", "area_percent_of_strongest": "<1", "kinetic_energy_and_motion": "Zn 86%"}, {"frequency_cm-1": 110, "symmetry": "A1", "area_percent_of_strongest": 2, "kinetic_energy_and_motion": "Zn 88%"}, {"frequency_cm-1": 144, "symmetry": "A2", "area_percent_of_strongest": "<1", "kinetic_energy_and_motion": "Zn 77%"}, {"frequency_cm-1": 152, "symmetry": "B2", "area_percent_of_strongest": "<1", "kinetic_energy_and_motion": "Zn 82%"}, {"frequency_cm-1": 163, "symmetry": "B2", "area_percent_of_strongest": "<1", "kinetic_energy_and_motion": "Zn 84%"}, {"frequency_cm-1": 167, "symmetry": "B1", "area_percent_of_strongest": "<1", "kinetic_energy_and_motion": "Zn 82%"}, {"frequency_cm-1": 172, "symmetry": "A1", "area_percent_of_strongest": "<1", "kinetic_energy_and_motion": "Zn 91%"}, {"frequency_cm-1": 176, "symmetry": "A1", "area_percent_of_strongest": 3, "kinetic_energy_and_motion": "Zn 87%"}, {"frequency_cm-1": 182, "symmetry": "B2", "area_percent_of_strongest": "<1", "kinetic_energy_and_motion": "Zn 88%"}, {"frequency_cm-1": 242, "symmetry": "A2", "area_percent_of_strongest": 3, "kinetic_energy_and_motion": "S 89%"}, {"frequency_cm-1": 245, "symmetry": "A1", "area_percent_of_strongest": 4, "kinetic_energy_and_motion": "S 73%, Zn 24%; stretches Zn–S"}, {"frequency_cm-1": 246, "symmetry": "B1", "area_percent_of_strongest": 4, "kinetic_energy_and_motion": "S 71%, Zn 27%; stretches Zn–S"}, {"frequency_cm-1": 246, "symmetry": "B2", "area_percent_of_strongest": 3, "kinetic_energy_and_motion": "S 75%, Zn 23%"}, {"frequency_cm-1": 252, "symmetry": "A1", "area_percent_of_strongest": 7, "kinetic_energy_and_motion": "S 83%, Zn 15%"}, {"frequency_cm-1": 259, "symmetry": "B2", "area_percent_of_strongest": "<1", "kinetic_energy_and_motion": "S 89%"}, {"frequency_cm-1": 272, "symmetry": "A2", "area_percent_of_strongest": 6, "kinetic_energy_and_motion": "S 75%, Zn 25%; stretches Zn–S"}, {"frequency_cm-1": 275, "symmetry": "A1", "area_percent_of_strongest": 100, "kinetic_energy_and_motion": "S 97%"}, {"frequency_cm-1": 284, "symmetry": "B1", "area_percent_of_strongest": 7, "kinetic_energy_and_motion": "S 82%, Zn 18%; stretches Zn–S"}, {"frequency_cm-1": 286, "symmetry": "B2", "area_percent_of_strongest": 4, "kinetic_energy_and_motion": "S 83%, Zn 17%; stretches Zn–S"}, {"frequency_cm-1": 290, "symmetry": "B2", "area_percent_of_strongest": "<1", "kinetic_energy_and_motion": "S 85%; stretches Zn–S"}, {"frequency_cm-1": 294, "symmetry": "A2", "area_percent_of_strongest": "<1", "kinetic_energy_and_motion": "S 81%, Zn 19%; stretches Zn–S"}, {"frequency_cm-1": 295, "symmetry": "A1", "area_percent_of_strongest": 9, "kinetic_energy_and_motion": "S 84%, Zn 16%; stretches Zn–S"}, {"frequency_cm-1": 297, "symmetry": "B1", "area_percent_of_strongest": "<1", "kinetic_energy_and_motion": "S 97%; stretches Zn–S"}, {"frequency_cm-1": 299, "symmetry": "B1", "area_percent_of_strongest": 2, "kinetic_energy_and_motion": "S 84%, Zn 16%; stretches Zn–S"}, {"frequency_cm-1": 307, "symmetry": "A2", "area_percent_of_strongest": "<1", "kinetic_energy_and_motion": "S 84%, Zn 16%; stretches Zn–S"}, {"frequency_cm-1": 310, "symmetry": "A1", "area_percent_of_strongest": 5, "kinetic_energy_and_motion": "S 97%; stretches Zn–S"}, {"frequency_cm-1": 316, "symmetry": "B2", "area_percent_of_strongest": 1, "kinetic_energy_and_motion": "S 91%; stretches Zn–S"}, {"frequency_cm-1": 318, "symmetry": "A1", "area_percent_of_strongest": 12, "kinetic_energy_and_motion": "S 87%; stretches Zn–S"}, {"frequency_cm-1": 320, "symmetry": "A2", "area_percent_of_strongest": 2, "kinetic_energy_and_motion": "S 90%; stretches Zn–S"}, {"frequency_cm-1": 321, "symmetry": "B1", "area_percent_of_strongest": 3, "kinetic_energy_and_motion": "S 88%; stretches Zn–S"}, {"frequency_cm-1": 327, "symmetry": "B2", "area_percent_of_strongest": 3, "kinetic_energy_and_motion": "S 91%; stretches Zn–S"}, {"frequency_cm-1": 331, "symmetry": "A1", "area_percent_of_strongest": 6, "kinetic_energy_and_motion": "S 91%; stretches Zn–S"}, {"frequency_cm-1": 333, "symmetry": "B2", "area_percent_of_strongest": 3, "kinetic_energy_and_motion": "S 93%; stretches Zn–S"}], "optical_modes_by_where_symmetry_allows_them": {"Raman": "10A2", "Raman and infrared": "13A1 + 9B1 + 13B2"}, "mean_electronic_permittivity": 6.01}, "structure": {"cell": {"a": 7.788, "b": 6.739, "c": 6.4}, "sites": [["Hg", "2a", 0, 0.1646, 0], ["Zn", "2a", 0, 0.8254, 0.495], ["Zn", "4b", 0.2494, 0.3358, 0.4933], ["S", "2a", 0, 0.1605, 0.3981], ["S", "2a", 0, 0.8086, 0.86], ["S", "4b", 0.2352, 0.657, 0.3584]], "relaxed_in": "r²SCAN", "starting_structure": "a calculated one from the Alexandria database"}, "ground_state": {"method": "r²SCAN", "program": "dft", "energy_above_hull_meV_per_atom": 16, "magnetic_order": "none"}, "notes_on_the_results": {"notes": ["Its lines under 50 cm⁻¹ aren't counted among the strongest, in the shares or in the efficiencies. They lie close to the laser's own line, and their areas go nearly as the inverse square of an unsure frequency. As calculated, and in percent of the strongest line above 50 cm⁻¹, those areas are 39 at 38, 45 at 40 and under 1 at 48 cm⁻¹.", "In the vibration at 275 cm⁻¹, with the largest move of an atom taken as 0.1 Å, the first-order changes of length include −0.01 to +0.09 Å for Zn–S (2.33 to 2.35 Å long, and changing most at 2.34) and −0.09 to −0.08 Å for Hg–S (2.55 to 2.56 Å long).", "For the three strongest lines above 50 cm⁻¹, the sites with at least 15% of the kinetic energy are: S3 (47%), S1 (31%) and S2 (18%) in the A1 line at 275 cm⁻¹; Hg (53%) and Zn2 (22%) in the A1 line at 64 cm⁻¹; Hg (52%) and Zn1 (23%) in the B2 line at 64 cm⁻¹. An element's sites are numbered in the structure's order.", "With a least direct gap of only 1.75 eV in r²SCAN, the Raman strengths are rough, and in our test a gap of 1.2 eV gave ZnO the wrong strongest line. They grow fast as a gap narrows, so any error in the gap shows in them, and a laser of 2.33 eV that is near the real gap, or above it, gives other strengths, by resonance.", "Polar modes are given at their transverse frequencies, with only the Raman area that is scattered within about 15 cm⁻¹ of those. Their longitudinal and oblique waves scatter at other frequencies, up to 340 cm⁻¹, and are left out of the lines, the total and the shares."]}, "run_times": {"this_property": ["r²SCAN DFPT Γ-point phonons, permittivity and Born charges with their ground state (16 atoms, 48 k-points, further k-points of its own for the field's response): 1.8 min on 16 vCPUs (AMD EPYC).", "r²SCAN DFPT Raman tensors and χ⁽²⁾ with their ground state (16 atoms, 48 k-points, 252-point k-mesh for the density and further k-points of its own for the field's response): 4.8 min on 16 vCPUs (AMD EPYC).", "Together these used 1.7 vCPU-hours."]}}